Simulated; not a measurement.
{"series": "Ga in place of Al at the dislocations of AlSb", "what_changes": "the dislocation", "about": "These values are gathered from the members' own records, and the series may have further members that aren't given here. A pair of members is compared in the methods that have both. The methods disagree on it if two put it in opposite orders, each by more than any stated margin, and it's otherwise too close to tell if one is within that margin. Signs are counted likewise. A percentage is null where the mean size is within the margin. Agreement between methods doesn't show that they're right.", "quantities": [{"quantity": "the binding energy at the best place found, with the Fermi level at mid-gap unless a note says otherwise, in eV (positive for attraction)", "methods_and_checks": ["Plane-wave PAW DFT, on periodic arrays of dislocations 1 to 4 nm apart. r²SCAN relaxed the structures, and the other methods are single points. This kind of calculation missed its small check against measurements. In Si, r²SCAN binds neutral O 44% and neutral B 90% more strongly than measured, and neutral Au 53% more weakly, though measurements average over sites. A weaker check of sites, mostly against images of nitride alloys, passed with 9 of 10: in eight cases in GaN, AlN and diamond (four from one experiment) r²SCAN puts the solute on the observed side of the core, as its size alone would, and in GaN it picks the dislocation that gathers more Al, but not the one that gathers more Mg. Binding energies in other hosts, and the charge levels, are unchecked."], "members": [{"member": "30° Shockley partial (Al core)", "r²SCAN": 0.21, "HSE06": 0.18, "dielectric-dependent r²SCAN hybrid": 0.21}, {"member": "30° Shockley partial (Sb core)", "r²SCAN": 0.03, "HSE06": 0.02, "dielectric-dependent r²SCAN hybrid": 0.03}, {"member": "90° Shockley partial (Al core; double period)", "r²SCAN": 0.23, "HSE06": 0.19, "dielectric-dependent r²SCAN hybrid": 0.22}, {"member": "90° Shockley partial (Sb core; double period)", "note": "Its Fermi level is 40% of the way up the gap.", "r²SCAN": 0.04, "HSE06": 0.03, "dielectric-dependent r²SCAN hybrid": 0.04}], "agreement": {"margin": 0.03, "all methods": {"on_each_member's_sign": {"agree": 2, "disagree": 0, "too_close_to_tell": 2}, "on_each_pair's_order": {"agree": 4, "disagree": 0, "too_close_to_tell": 2}}, "HSE06 against r²SCAN": {"on_each_member's_sign": {"agree": 2, "disagree": 0, "too_close_to_tell": 2}, "on_each_pair's_order": {"agree": 4, "disagree": 0, "too_close_to_tell": 2}, "mean_difference": -0.0225, "mean_absolute_difference_as_percent_of_the_mean_size": 17.6, "mean_absolute_difference_in_changes_between_members_as_percent_of_their_mean_size": 14.3}, "dielectric-dependent r²SCAN hybrid against r²SCAN": {"on_each_member's_sign": {"agree": 3, "disagree": 0, "too_close_to_tell": 1}, "on_each_pair's_order": {"agree": 4, "disagree": 0, "too_close_to_tell": 2}, "mean_difference": -0.0025, "mean_absolute_difference_as_percent_of_the_mean_size": 2.0, "mean_absolute_difference_in_changes_between_members_as_percent_of_their_mean_size": 3.9}}}]}